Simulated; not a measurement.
{"formula": "AgAuF4", "space_group": "C2/c", "property": "spin–orbit splittings at the band edges", "method": {"name": "r²SCAN with spin–orbit coupling", "program": "dft", "known_error": "In our tests on 11 semiconductors with no atom heavier than tellurium, r²SCAN's split-off energies were typically 5% under the measured ones (in Carrier and Wei, arXiv:cond-mat/0403409), while its gaps are usually too narrow, and its spin splittings have had only one test against measurement (Sakano et al., arXiv:1205.3005)."}, "notes": ["The bands, and so the gap, were made self-consistent with spin–orbit coupling, with no atom moved.", "The crystal has an inversion, which with time reversal keeps every level twofold, so no band's spins are split.", "Coordinates of k are in the reciprocal axes of the conventional cell.", "The remaining notes are on the crystal's structure and ground state.", "r²SCAN+rVV10 puts Cu's and Ag's filled d levels too high, so such a compound's gap is typically 1 to 2 eV too narrow, and can close."], "values": {"r²SCAN_gap_without_the_coupling_eV": 1.61, "r²SCAN_gap_with_the_coupling_eV": 1.65, "valence_top_at": "zone-boundary point k = (1, 0, 0)", "conduction_bottom_at": "near k = (0.98, 0.15, 0)", "valence_spin_splitting_meV": 0, "valence_spin_splitting_coefficient_α_eV_Å": 0, "conduction_spin_splitting_meV": 0, "conduction_spin_splitting_coefficient_α_eV_Å": 0}, "structure": {"cell": {"a": 9.419, "b": 4.086, "c": 8.497, "beta": 96.52}, "sites": [["Ag", "4e", 0, 0.2358, 0.25], ["Au", "4c", 0.25, 0.25, 0], ["F", "8f", 0.0511, 0.2679, 0.9119], ["F", "8f", 0.2369, 0.3905, 0.6462]], "relaxed_in": "r²SCAN+rVV10", "starting_structure": "a calculated one from the Open Quantum Materials Database"}, "ground_state": {"method": "r²SCAN+rVV10", "program": "dft", "energy_above_hull_meV_per_atom": 42, "magnetic_order": "none"}, "notes_on_the_results": {"notes": ["Without the coupling, neither edge is a threefold level that lies clear of the other bands, so no split-off energy is given.", "The remaining notes are on the crystal's structure and ground state.", "The crystal lies 42 meV per atom above another structure of this formula, a measured one (COD 4331391) in space group I4/mcm."]}, "run_times": {"this_property": ["r²SCAN single point, 2 runs (12 atoms): 8 s (72 k-points) and 22 s (240 k-points) on 4 vCPUs (AMD EPYC).", "r²SCAN single point with band energies (12 atoms, 72 k-points, bands at 107 k-points): 8 s on 16 vCPUs (AMD EPYC).", "r²SCAN single point with band energies, 2 runs (12 atoms, 72 k-points): 8 s (bands at 15 k-points) and 9 s (bands at 43 k-points) on 4 vCPUs (AMD EPYC).", "r²SCAN+SOC single point with band energies (12 atoms, 72 k-points, with a search for the band edges over many further k-points): 12 s on 16 vCPUs (AMD EPYC).", "Together these used 8.5 vCPU-minutes."]}}